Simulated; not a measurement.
{"formula": "ReB4", "space_group": "P6_3/mmc", "property": "a first look at the mean thermal expansion and, from orthorhombic up, each axis's", "method": {"name": "quasi-harmonic phonons in a learned potential, starting from the crystal as relaxed in r²SCAN", "program": "the learned potential PET-OMat", "settings": {"potential": "PET-OMat"}, "run_in": "PET-OMat", "by_quantity": ["bulk modulus: PET-OMat, Reuss's bound at 300 K, on a structure that the potential relaxed and DFT didn't", "Grüneisen parameter: PET-OMat, quasi-harmonic to first order, on a structure that the potential relaxed and DFT didn't, at 300 K", "heat capacity: PET-OMat, quasi-harmonic to first order, at constant pressure, on a structure that the potential relaxed and DFT didn't, at 300 K", "linear thermal expansion: PET-OMat, quasi-harmonic to first order, on a structure that the potential relaxed and DFT didn't, at 300 K; a mean over directions", "mean linear thermal expansion: PET-OMat, quasi-harmonic to first order, on a structure that the potential relaxed and DFT didn't; a mean over directions"], "in_general": "The potential, not DFT, relaxes the crystal, whose phonons are calculated with it pulled and pushed. Grüneisen's relation gives the expansion, at the volume of 0 K. A potential's phonons can change erratically with strain. Which axis expands most is often wrong. The potential gives the forces and stresses. Our own scripts relax the crystal and take its compliance and force constants by finite differences, phonopy interpolates those, and the scripts sum over the modes.", "caveats": ["This first-order formula was chosen here over the full quasi-harmonic one because it matched measured expansions better, and this crystal may have been among those compared."]}, "structure": {"cell": {"a": 2.929, "c": 10.779}, "sites": [["Re", "2c", "1/3", "2/3", 0.25], ["B", "4f", "1/3", "2/3", 0.0418], ["B", "4f", "1/3", "2/3", 0.6155]], "relaxed_in": "r²SCAN", "starting_structure": "a guess, made by putting its elements into the structure of WB4 from the Open Quantum Materials Database"}, "values": {"mean_linear_thermal_expansion_at_300_K_by_a_learned_potential_in_10⁻⁶/K": 6.1, "mean_linear_thermal_expansion_from_300_to_1000_K_by_a_learned_potential_in_10⁻⁶/K": 8.5, "mean_Grüneisen_parameter_at_300_K_by_a_learned_potential": 1.6, "thermal_pressure_coefficient_at_300_K_by_a_learned_potential_in_MPa/K": 5.0, "Reuss_bulk_modulus_at_300_K_by_a_learned_potential_in_GPa": "268.9 (and 284.7 at 0 K without vibrations)", "heat_capacity_at_constant_pressure_at_300_K_by_a_learned_potential_in_J/(K·mol_of_atoms)": 15.5, "thermal_expansion_along_a_at_300_K_by_a_learned_potential_in_10⁻⁶/K": 8.0, "thermal_expansion_along_b_at_300_K_by_a_learned_potential_in_10⁻⁶/K": 8.0, "thermal_expansion_along_c_at_300_K_by_a_learned_potential_in_10⁻⁶/K": 2.3}, "notes_on_the_results": {"notes": ["Thermal expansion, quasi-harmonic to first order, in the learned potential PET-OMat, which learned PBE. The potential itself relaxed the crystal, to 8.07 Å³ per atom, and every value here is for that structure, which DFT didn't relax. The phonons are on a dense mesh, with the crystal pulled and pushed a little. The axes are those of its cell in P6_3/mmc, with a = 2.93 and c = 10.88 Å. The values along them are very unsure: the length of our pulls alone can part two equivalent directions by 10 × 10⁻⁶/K, as it did when hcp Zr was treated as orthorhombic. It leaves out electrons, spins, defects, melting and other changes of phase, and any anharmonicity beyond the modes' shift with strain.", "At 300 K the mean linear coefficient is 6.1 × 10⁻⁶/K: 8.0 across c and 2.3 along c. The mean coefficient is 1.5 at 100 K, 4.0 at 200 K, 7.4 at 400 K, 8.2 at 500 K, 8.9 at 700 K, 9.4 at 1000 K and 9.6 at 1300 K, and averages 8.5 from 300 to 1000 K. The modes and the stiffness are kept as at 0 K, so a real crystal's coefficient usually rises further when hot.", "At 300 K the coefficient is the mean Grüneisen parameter, 1.60, times the heat capacity, 3.13 J/(K cm³), over three times the bulk modulus, 272.0 GPa by Reuss's bound, all at the volume that zero-point motion gives at 0 K. The first two multiply to the thermal pressure coefficient, by which the pressure rises at fixed volume: 5.00 MPa/K.", "The lowest third of the modes, at 261 cm⁻¹ on average and with 59% of their kinetic energy on Re, have a Grüneisen parameter of 1.51, and add 2.7 × 10⁻⁶/K to the mean coefficient. For the middle third (533 cm⁻¹, 99% on B) those are 1.68 and 2.1, and for the highest (743 cm⁻¹, 100% on B) 1.65 and 1.3.", "If the cell were held, the thermal pressure would grow by 5.15 across c and 4.32 along c, in MPa/K. The compliances that turn that into strain, at the volume of 0 K, are S₁₁ + S₁₂ = 1.84, S₁₃ = −0.33 and S₃₃ = 1.33 per TPa.", "Zero-point motion changes the static crystal's volume by +1.07%, and warming to 300 K by a further +0.25%. That takes the bulk modulus from the static crystal's 284.7 GPa to 268.9. The heat capacity at 300 K is 15.4 J/(K·mol of atoms) at constant volume, and 15.5 at constant pressure."], "on_the_method": {"caveats": ["The phonons are on a dense mesh, with the crystal pulled and pushed a little. The axes are those of its cell in P6_3/mmc, with a = 2.93 and c = 10.88 Å. The values along them are very unsure: the length of our pulls alone can part two equivalent directions by 10 × 10⁻⁶/K, as it did when hcp Zr was treated as orthorhombic. It leaves out electrons, spins, defects, melting and other changes of phase, and any anharmonicity beyond the modes' shift with strain."]}}, "run_times": {"this_calculation": ["The learned potential PET-OMat, relaxation (10 atoms): 8 s on 4 vCPUs (AMD EPYC).", "The learned potential PET-OMat, relaxation, and quasi-harmonic phonons in supercells (10-atom unit cell): 2.4 min on 4 vCPUs (AMD EPYC).", "Together these used 10 vCPU-minutes."]}}